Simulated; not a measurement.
{"material": "amorphous Si₇₈La₁₆B₆ oxynitride with 44% N", "nominal_atomic_percent": {"B": 2.35, "La": 6.28, "N": 26.74, "O": 34.03, "Si": 30.6}, "how_its_cells_were_made": "The learned potential PET-MAD-S 1.6 cooled 6 melts of about 99 atoms (starting temperature 4000 to 4300 K) at 110 to 120 K/ps, with its pressure corrected to DFT's, to 45% of their starting temperature, and then to 300 K in a few ps. VASP, in r²SCAN+rVV10 without spin, then relaxed each glass's atoms and volume at 0 K. Springs kept the hot anions from pairing. So fast a quench leaves more disorder than a real glass has, and the composition may really crystallise or unmix.", "cell": "Number 1 of 6. One cell's values scatter about the glass's.", "atoms_in_the_cell": {"B": 2, "La": 6, "N": 26, "O": 33, "Si": 30}, "structure": {"method": "A learned potential's quench, last relaxed in r²SCAN+rVV10 by our DFT code.", "cubic_cell_side_angstrom": 10.729, "positions_angstrom": {"B": [[1.75, 6.7, 8.49], [6.64, 2.81, 0.17]], "La": [[10.55, 3.01, 2.98], [1.0, 5.24, 5.71], [7.0, 6.63, 5.8], [0.48, 10.06, 0.65], [10.49, 6.67, 10.39], [4.0, 4.35, 9.53]], "N": [[8.51, 10.09, 4.62], [9.81, 8.76, 9.34], [0.6, 7.08, 7.8], [6.42, 2.71, 1.6], [9.04, 5.31, 1.47], [7.5, 7.02, 10.61], [6.87, 1.46, 5.55], [10.31, 1.63, 7.63], [10.64, 4.37, 7.53], [6.61, 5.71, 8.16], [9.38, 0.64, 10.22], [8.03, 7.24, 3.71], [1.76, 5.48, 9.33], [7.85, 10.21, 7.87], [4.81, 6.6, 10.3], [6.98, 4.04, 10.25], [5.76, 8.35, 1.46], [5.6, 8.26, 8.59], [1.29, 0.84, 9.8], [6.31, 0.35, 3.39], [4.81, 3.94, 3.44], [6.34, 9.43, 6.02], [8.86, 8.01, 6.63], [10.54, 8.73, 3.68], [8.06, 3.43, 7.32], [10.42, 5.84, 3.66]], "O": [[5.92, 4.14, 5.81], [8.89, 5.18, 9.51], [2.07, 3.51, 3.07], [5.33, 0.22, 0.91], [1.99, 9.77, 4.44], [8.54, 9.0, 1.85], [10.72, 3.17, 9.93], [0.84, 7.52, 1.57], [2.16, 0.78, 7.25], [4.2, 0.2, 4.96], [3.67, 3.87, 0.91], [2.9, 7.54, 8.53], [0.19, 9.7, 7.07], [3.92, 6.63, 2.28], [3.85, 1.68, 9.42], [7.59, 4.64, 3.59], [3.15, 4.17, 5.82], [5.17, 0.03, 8.17], [6.41, 1.74, 10.03], [3.47, 9.82, 2.33], [8.68, 1.82, 3.21], [4.24, 8.45, 4.29], [2.15, 3.1, 8.49], [3.68, 9.12, 10.56], [0.5, 0.49, 2.66], [7.37, 9.64, 10.37], [10.06, 3.31, 5.29], [5.54, 2.58, 7.72], [0.28, 0.67, 5.2], [2.04, 6.96, 4.0], [4.54, 6.12, 4.87], [6.18, 5.48, 1.64], [3.99, 1.71, 2.46]], "Si": [[4.12, 7.98, 9.46], [8.78, 5.83, 3.08], [4.58, 9.56, 1.16], [5.81, 0.11, 5.07], [8.82, 8.72, 3.51], [0.86, 4.09, 8.84], [5.35, 1.44, 8.88], [6.65, 2.83, 6.52], [5.54, 1.27, 2.15], [7.81, 0.88, 4.09], [6.22, 9.62, 7.75], [2.37, 1.47, 8.72], [10.5, 1.57, 9.41], [3.66, 7.02, 3.83], [4.49, 4.44, 5.03], [6.31, 4.13, 2.64], [9.76, 3.11, 6.88], [3.51, 3.29, 2.42], [6.33, 6.88, 9.31], [0.58, 7.23, 3.16], [5.18, 6.73, 1.26], [3.48, 9.85, 3.97], [7.35, 8.53, 0.8], [0.58, 0.5, 6.79], [8.15, 9.52, 6.26], [8.67, 10.07, 9.42], [0.52, 10.3, 4.0], [10.23, 8.34, 7.69], [7.92, 5.34, 0.25], [7.66, 4.47, 8.65]]}}, "density": {"method": "The volume that VASP's r²SCAN+rVV10 gave after the learned potential's quench.", "known_error": "It was 4% from the measured density (root mean square) in 45 oxide glasses and dense films.", "g_per_cm3": 3.48}, "thermal_conductivity": {"method": "Calculated by the harmonic theory of Allen and Feldman, in r²SCAN+rVV10 without spin, by our plane-wave PAW DFT code. That relaxed the cell's atoms again at its volume, to 0.003 eV/Å, and found its force constants by perturbation theory, at 500 eV and Γ. They were interpolated to 4×4×4 wavevectors, with the long-ranged forces of the Born charges. A mode's diffusivity sums its couplings to the others by the heat flux, and we gave that sum's delta function a Gaussian's standard deviation of 1.6 meV, which is four spacings of the lower half of the modes. The modes have Bose–Einstein statistics, and the structure is frozen at every temperature. Anharmonicity, the long free paths of sound waves, any electrons' heat and a film's interfaces are left out.", "known_error": "It usually reads low, and it failed its check on films. For about 55 bulk oxide glasses at room temperature, it gave a median 0.8 of the measured value, and 0.65 to 1.1 for eight in ten. About a quarter of those were measured as diffusivities, which we multiplied by our own heat capacities. For 19 oxide and nitride films the median was 0.8 too, but that range was 0.5 to 1.6, and it predicted the changes between one laboratory's films no better than assuming none. In–Zn and In–Ga–Zn oxides read 0.45 to 0.75, and no oxide of Hf or Zr could be checked. Other temperatures are nearly unchecked, and the cold values can be much lower still, as Si₃N₄'s was at 100 K.", "at_300_k_w_per_m_k": 0.811, "along_x_y_and_z_at_300_k_w_per_m_k": [0.815, 0.852, 0.765], "by_temperature_w_per_m_k": {"100 K": 0.337, "150 K": 0.507, "200 K": 0.636, "250 K": 0.735, "300 K": 0.811, "400 K": 0.916, "500 K": 0.982, "600 K": 1.02}}, "dielectric_response": {"method": "Perturbation theory in r²SCAN+rVV10 by our DFT code, on a shifted 2×2×2 mesh, with the ions' part from the harmonic modes at Γ. One soft mode can dominate that part in a cell.", "known_error": "These weren't themselves checked against measurements. In 356 oxide cells both constants were a median 2% above those of a method in VASP, whose static constant erred by about 25% against measured oxides. That one was 1.6 to 1.8 times too high for five of nine films with much La or Zr, and only 0.4 to 0.6 of the four highest measured constants, those of Nb₂O₅, SrTa₂O₆, LaLuO₃ and a bismuth borate.", "electronic_dielectric_constant": 3.4, "static_dielectric_constant": 9.66, "mean_born_charges_e": {"B": 2.12, "La": 3.94, "N": -2.31, "O": -1.96, "Si": 3.23}}, "run_times": ["r²SCAN+rVV10 relaxation, perturbation theory with a field and Allen–Feldman sums in our DFT code (97 atoms): 377 s on 16 vCPUs (AMD EPYC)."]}